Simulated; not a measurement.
{"formula": "Nd2MoO6", "space_group": "I4_1/acd", "property": "electronic permittivity and Born charges", "method": {"name": "HSE06 perturbation theory, with the ions held, on the structure from r²SCAN", "program": "our DFT code", "known_error": "In our tests of HSE06 on 19 crystals without moments, the electronic permittivity was typically 2% from the measured one, and at worst 35% too low, but no tested crystal had 4f in the core."}, "notes": ["The indices and the reflectance, at normal incidence, hold well below the gap and above the vibrations, and the polarisability is by Clausius and Mossotti's relation. A single permittivity is a mean over directions, and the single index and the reflectance follow from the mean electronic permittivity. The principal indices are listed lowest first, and the birefringence is their spread.", "Tensors have x along a and y in the plane of a and b, and a Born tensor is that of the atom at its site's listed position, with a row for each direction of the field. An element's sites are numbered in the structure's order.", "The structure's stability wasn't tested in HSE06.", "The remaining notes are on the crystal's structure and ground state.", "Nd is calculated as trivalent, with its 4f electrons held in the core, so their moment and levels are left out. Its PAW file is pslibrary's, regenerated with an added f projector that was set by agreement with VASP.", "The gap in r²SCAN is usually too narrow, but the 4f levels that are left out, above all Pr's and Tb's, can really lie inside a wide gap, and make the real one narrower still."], "values": {"electronic_permittivity": 3.99, "refractive_index": 2.0, "principal_refractive_indices": [1.997, 1.999, 1.999], "birefringence": 0.002, "reflectance_below_the_gap": 0.111, "electronic_polarisability_Å3_per_formula_unit": 15.3, "electronic_permittivity_tensor": [[4.0, 0, 0], [0, 4.0, 0], [0, 0, 3.99]], "born_charges_e": [{"site": "Nd", "mean": 4.13, "tensor": [[4.18, 0.34, 0], [-0.49, 4.15, 0], [0, 0, 4.07]]}, {"site": "Mo", "mean": 4.95, "tensor": [[5.08, 0.01, 0], [-0.01, 5.08, 0], [0, 0, 4.7]]}, {"site": "O1", "mean": -2.61, "tensor": [[-2.78, 0, 0], [0, -2.78, 0.18], [0, 0.1, -2.27]]}, {"site": "O2", "mean": -2.0, "tensor": [[-1.94, 0.62, 0.83], [0.61, -1.98, -0.86], [0.87, -0.9, -2.07]]}]}, "structure": {"origin_choice": 2, "cell": {"a": 5.693, "c": 31.704}, "sites": [["Nd", "16d", 0, 0.25, 0.0381], ["Mo", "8a", 0, 0.25, 0.375], ["O", "16e", 0.2439, 0, 0.25], ["O", "32g", 0.1688, 0.0783, 0.8391]], "relaxed_in": "r²SCAN", "starting_structure": "a calculated one from the Materials Project"}, "ground_state": {"method": "r²SCAN", "program": "our DFT code", "energy_above_hull_meV_per_atom": 0, "magnetic_order_without_4f_moments": "none"}, "run_times": {"this_property": ["Our DFT code, HSE06 single point (36 atoms, 9 k-points): 1.7 min on 16 vCPUs (Intel Xeon).", "Our DFT code, HSE06 DFPT permittivity and Born charges with their ground state (36 atoms, 9 k-points): 4.0 min on 32 vCPUs (Intel Xeon).", "Together these used 2.6 vCPU-hours."]}}